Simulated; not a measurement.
{"formula": "CrZn7", "space_group": "Fm-3m", "property": "altermagnetism and spin splitting", "method": {"name": "r²SCAN", "program": "dft", "known_error": "Its classing of a given order agreed with a second analysis for all 137 antiferromagnets in our tests, so it is as sure as the calculated order and structure."}, "notes": ["The remaining notes are on the crystal's structure and ground state.", "r²SCAN puts the magnetic metals Cr, Fe and Co too low in energy beside many of their compounds, so one that has been made can seem unstable, most of all where that element is among its competing phases.", "r²SCAN can give a metal moments that are too large, or that the real one lacks, and can choose the wrong order."], "caution": "The crystal's structure or ground state is in some doubt; see the notes after the results.", "structure": {"cell": {"a": 7.678}, "sites": [["Cr", "4a", 0, 0, 0], ["Zn", "4b", 0.5, 0.5, 0.5], ["Zn", "24d", 0, 0.25, 0.25]], "relaxed_in": "r²SCAN", "starting_structure": "a calculated one, made by putting other elements into a structure from the Materials Project or the Crystallography Open Database and relaxing it with the learned potential PET-OMat"}, "values": {"is_altermagnet": false, "largest_spin_moment_within_a_sphere_μB": 3.15}, "ground_state": {"method": "r²SCAN", "program": "dft", "energy_above_hull_meV_per_atom": 41, "magnetic_order": "antiferromagnetic"}, "notes_on_the_results": {"notes": ["In the calculated order, spins are opposed in 2/3 of the Cr–Cr pairs at 5.43 Å and in none at 7.68 Å. The real crystal's pattern can be another.", "It isn't an altermagnet, since a translation takes one spin's atoms to the other's, which makes the two spins' bands the same at every k-point. None of the orders that were searched is one.", "The remaining notes are on the crystal's structure and ground state.", "In its magnetic order, a distortion strains the crystal by up to 1.9%, which is averaged out in the structure that is given."]}}